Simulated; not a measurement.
{"formula": "Ca2GdO3", "space_group": "P-3m1", "property": "plasma frequency and Fermi velocity", "method": {"name": "r²SCAN", "program": "The DFT code and BoltzTraP2 26.3.1", "known_error": "In our tests on 28 metals, its plasma frequencies missed the measured ones by 13% in the median and were mostly too high, most of all in the magnets Fe and FeSn, at 1.7 and 2.6 times the measured."}, "notes": ["BoltzTraP2 interpolated the bands from 3506 irreducible k-points. The sums over the Fermi surface are at 300 K, without spin–orbit coupling, averaged over magnetic domains. The plasma frequency is Drude's, unscreened. All electrons are taken to have one mean free path λ, which isn't calculated. Correlations that make electrons heavier are left out.", "These are the figures of the magnetic order that is given, and can change much with that order.", "The remaining notes are on the crystal's structure and ground state.", "Without a U, r²SCAN can turn an insulating oxide or halide with moments into a metal.", "r²SCAN can choose the wrong magnetic order in a metal."], "caution": "The crystal's structure or ground state is in some doubt; see the notes after the results.", "structure": {"cell": {"a": 3.387, "c": 8.444}, "sites": [["Ca", "2d", "1/3", "2/3", 0.3371], ["Gd", "1a", 0, 0, 0], ["O", "1b", 0, 0, 0.5], ["O", "2d", "1/3", "2/3", 0.8279]], "relaxed_in": "r²SCAN", "starting_structure": "a calculated one from the Open Quantum Materials Database"}, "values": {"plasma_frequency_eV": 2.75, "rms_fermi_velocity_1e5_m_per_s": 4.89, "resistivity_times_mean_free_path_1e-16_ohm_m2": 32.9, "lowest_plasma_frequency_eV": 0.85, "highest_plasma_frequency_eV": 3.31, "resistivity_times_mean_free_path_along_best_axis_1e-16_ohm_m2": 22.7, "resistivity_times_mean_free_path_along_worst_axis_1e-16_ohm_m2": 324}, "ground_state": {"method": "r²SCAN", "program": "dft", "energy_above_hull_meV_per_atom": 73, "magnetic_order": "antiferromagnetic"}, "notes_on_the_results": {"notes": ["The plasma frequency is 3.31 eV in the ab plane and 0.85 along c, with a root mean square of 2.75. On their own k-mesh, these sums have 0.17 states per eV and atom at the Fermi level.", "The resistivity times λ is 22.7 × 10⁻¹⁶ Ω m² in the ab plane and 324 along c, with a harmonic mean of 32.9.", "The remaining notes are on the crystal's structure and ground state.", "A non-collinear magnetic order, of which none was calculated, is likely to be lower.", "In its magnetic order, a distortion shifts atoms by up to 0.01 Å, which is averaged out in the structure that is given."]}, "run_times": {"this_property": ["r²SCAN single point with band energies, 13 runs (24 atoms, 288 k-points, spin-polarised): from 48 s (bands at 74 k-points) to 3.9 min (bands at 620 k-points) on 16 vCPUs, summing to 29 min.", "BoltzTraP2, band interpolation and Boltzmann transport, 4 runs (24 atoms, 8 bands): from 4 s (74 irreducible k-points) to 9 s (1,239 irreducible k-points) on 4 vCPUs (AMD EPYC), summing to 22 s.", "BoltzTraP2, band interpolation and Boltzmann transport (24 atoms, 8 bands, 3,506 irreducible k-points): 29 s on 32 vCPUs (Intel Xeon).", "Together these used 8.0 vCPU-hours."]}}